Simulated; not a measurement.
{"formula": "Na2Cu4S3", "space_group": "C2/m", "property": "point defect", "of": {"defect": "Cu vacancy", "site": ["Cu", "4i", 0.4843, 0, 0.6178]}, "method": {"name": "HSE06 supercell at one k-point, with the atoms held where r²SCAN left them after a search in PBEsol, and corrected for its size", "program": "VASP 6.6.1, with our DFT code for the band gap and the permittivities, and pydefect 0.10.1 for the correction"}, "notes": ["Only the nearest neighbours are listed, so longer bonds may be left out.", "A shallow level's depth isn't the hybrid's own, since the model takes its mass and permittivity from the study in r²SCAN.", "The remaining notes are on the crystal's structure and ground state.", "r²SCAN puts Cu's and Ag's filled d levels too high, so such a compound's gap is typically 0.6 to 1.1 eV too narrow, and can close."], "caution": "Some of these results are doubtful; see the notes after them.", "values": {"host_band_gap_eV": 0.78, "stable_charges": [0, -1], "transition_levels": [{"charges": "0/-1", "above_valence_band_eV": 0.03, "below_conduction_band_eV": 0.74, "kind": "shallow acceptor"}]}, "structure": {"cell": {"a": 15.959, "b": 3.798, "c": 10.198, "beta": 107.92}, "sites": [["Na", "4i", 0.1688, 0, 0.3423], ["Na", "4i", 0.3122, 0, 0.1573], ["Cu", "4i", 0.0896, 0, 0.0079], ["Cu", "4i", 0.0863, 0, 0.5869], ["Cu", "4i", 0.475, 0, 0.8676], ["Cu", "4i", 0.4843, 0, 0.6178], ["S", "4i", 0.0282, 0, 0.7722], ["S", "4i", 0.3355, 0, 0.8859], ["S", "4i", 0.3509, 0, 0.4554]], "relaxed_in": "r²SCAN", "starting_structure": "a measured one from the Crystallography Open Database"}, "ground_state": {"method": "r²SCAN", "program": "our DFT code", "energy_above_hull_meV_per_atom": 19, "magnetic_order": "none"}, "notes_on_the_results": {"notes": ["Charges from +1 to −1 were calculated, in a supercell of 54 atoms whose images lie 9.8 Å apart. There, at one mean-value k-point, away from Γ, VASP relaxed 14 defect structures with PBEsol, and then, with r²SCAN, the best at each charge that the defect held. A relaxation stops, often at its first step in the second functional, once it is predicted to gain under 4 meV more in the first or 8 meV in the second, and that gain is counted. One that runs out of steps may have up to 50 meV left. The size correction (after Kumagai and Oba) uses a static permittivity of 10.3 to 16.0 by axis, from our DFT code's perturbation theory with r²SCAN. That functional gives this crystal a direct gap of only 0.13 eV, so the permittivity is a rough one, from a coarse k-mesh that avoids the points of high symmetry. Of three sites it is on the one that is lowest at a charge of −1, by 0.16 and 0.53 eV in PBEsol. Its other charges were started only there, and on another site its levels may differ. Of the four sites that Cu has, only three were calculated.", "VASP then ran HSE06 on two of the defect's structures and on the perfect cell, with the atoms held. Those are the states that were stable in r²SCAN or might become so, and the hybrid hasn't tested any other charge. The valence-band top is the perfect cell's highest level, moved by r²SCAN's step from its k-point to the true top, and the gap of 0.8 eV is HSE06's by our DFT code.", "As the Fermi level rises through the gap, the defect's charge goes from 0 to −1. (0/−1) is shallow: no deeper state of its hole was found, and a hydrogen-like model with a calculated band mass of 0.43 free-electron masses binds it by roughly 0.032 eV. No positive state was found to be stable in the gap.", "Counting from the valence-band top, the study from r²SCAN's energies, in the same gap, has (0/−1) shallow, about 0.032 eV from the valence-band top by a hydrogen-like model.", "At a charge of −1, one Cu atom nearby moves 1.3 Å, to lie between two empty sites, and then has 2 S at 2.18 Å and 4 Cu at 2.50 Å.", "In HSE06 some of the charge is in a band at a charge of 0, so that state is left out.", "These further numbers aren't settled. A state at a charge of 0 isn't counted, since some of the charge is in a band. If it is counted, then by HSE06's own states, at 0 and −1, (0/−1) lies 0.23 eV above the valence-band top. The energy of so spread a hole depends on the cell. At its one k-point, the perfect crystal's highest filled level lies 0.12 eV below the valence-band top, and the hole gains up to 0.15 eV by exchange with itself."], "on_the_method": {"known_error": "This sort of defect wasn't checked systematically, but donors' levels deeper than 0.1 eV were 0.3 eV from measured ones on average, and anion vacancies' 0.5 eV."}}, "run_times": {"this_property": ["Our DFT code, r²SCAN single point (18 atoms, 36 k-points): 15 s on 4 vCPUs (AMD EPYC).", "Our DFT code, HSE06 single point, 2 runs (18 atoms, 60 k-points): 3.0 to 3.8 min each on 16 vCPUs (AMD EPYC).", "Our DFT code, HSE06 single point with band energies (18 atoms, 60 k-points, bands at 5 k-points): 6.9 min on 16 vCPUs (AMD EPYC).", "Our DFT code, r²SCAN single point with band energies (18 atoms, 60 k-points, bands at 4 k-points): 18 s on 4 vCPUs (AMD EPYC).", "Our DFT code, r²SCAN DFPT permittivity and Born charges with their ground state (18 atoms, 36 k-points): 5.8 min on 16 vCPUs (AMD EPYC).", "Our DFT code, r²SCAN DFPT Γ-point phonons with their ground state (18 atoms, 36 k-points): 30 min on 16 vCPUs (AMD EPYC).", "pydefect, finite-size charge corrections, 14 runs: 2 to 4 s each on 4 vCPUs (AMD EPYC), summing to 38 s.", "Its runs, timed or not, include those on the perfect crystal, and the semilocal search for the defect's structures."]}}